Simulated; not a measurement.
{"series": "Monolayers of NbOI₂'s type, with Nb, Cl and X (Cl and X on alternate bridges, with the metals paired across Cl)", "what_changes": "the element X", "about": "These values are gathered from the members' own records, and the series may have further members that aren't given here. A pair of members is compared in the methods that have both. The methods disagree on it if two put it in opposite orders, each by more than any stated margin, and it's otherwise too close to tell if one is within that margin. Signs are counted likewise. A percentage is null where the mean size is within the margin. Agreement between methods doesn't show that they're right.", "quantities": [{"quantity": "the size of the polarisation along x, in pC/m", "methods_and_checks": ["Plane-wave PAW DFT in VASP, for free-standing layers with static nuclei, each in its method's own structure. Any values in HSE06 or the RPA are instead single points on the r²SCAN+rVV10 structures. Each layer's type of structure is assumed, and it may never have been made in that form. The layer has metal–oxygen chains along x, which halogens bridge along y, in a rectangular cell of 8 atoms. Its polar shift is the metals' along x, from midway between their oxygens. The pairing is the difference between the long and short metal–metal distances along y. The barrier is the top of the path over the polar form, with that form's lattice held. Polarisations, energies and gaps weren't checked against measurements. r²SCAN+rVV10's polar displacements are 21% off those measured in bulk crystals."], "members": [{"member": "NbOClBr (Cl and Br on alternate bridges, with the metals paired across Cl)", "r²SCAN+rVV10": 136.0, "r²SCAN": 150.0, "PBEsol": 132.0, "LDA": 52.0, "HSE06": 133.0}, {"member": "NbOClI (Cl and I on alternate bridges, with the metals paired across Cl)", "r²SCAN+rVV10": 119.0, "r²SCAN": 138.0, "PBEsol": 88.0, "HSE06": 117.0, "LDA": 0.0}, {"member": "NbOFCl (Cl and F on alternate bridges, with the metals paired across Cl)", "note": "In LDA it's unstable, and is left out. In r²SCAN+rVV10, r²SCAN, PBEsol and LDA another form lies lower. In r²SCAN+rVV10, r²SCAN and PBEsol its path has a deeper well, and so a climb that is greater than the barrier.", "r²SCAN+rVV10": 138.0, "r²SCAN": 153.0, "PBEsol": 140.0, "HSE06": 135.0}], "agreement": {"margin": 2.0, "all methods": {"on_each_member's_sign": {"agree": 2, "disagree": 0, "too_close_to_tell": 1}, "on_each_pair's_order": {"agree": 2, "disagree": 0, "too_close_to_tell": 1}}, "r²SCAN against r²SCAN+rVV10": {"on_each_member's_sign": {"agree": 3, "disagree": 0}, "on_each_pair's_order": {"agree": 2, "disagree": 0, "too_close_to_tell": 1}, "mean_difference": 16.0, "mean_absolute_difference_as_percent_of_the_mean_size": 12.2, "mean_absolute_difference_in_changes_between_members_as_percent_of_their_mean_size": 26.3}, "PBEsol against r²SCAN+rVV10": {"on_each_member's_sign": {"agree": 3, "disagree": 0}, "on_each_pair's_order": {"agree": 2, "disagree": 0, "too_close_to_tell": 1}, "mean_difference": -11.0, "mean_absolute_difference_as_percent_of_the_mean_size": 9.4, "mean_absolute_difference_in_changes_between_members_as_percent_of_their_mean_size": 173.7}, "HSE06 against r²SCAN+rVV10": {"on_each_member's_sign": {"agree": 3, "disagree": 0}, "on_each_pair's_order": {"agree": 2, "disagree": 0, "too_close_to_tell": 1}, "mean_difference": -2.67, "mean_absolute_difference_as_percent_of_the_mean_size": 2.0, "mean_absolute_difference_in_changes_between_members_as_percent_of_their_mean_size": 5.3}, "LDA against r²SCAN+rVV10": {"on_each_member's_sign": {"agree": 1, "disagree": 0, "too_close_to_tell": 1}, "on_each_pair's_order": {"agree": 1, "disagree": 0}, "mean_difference": -102.0, "mean_absolute_difference_as_percent_of_the_mean_size": 79.6, "mean_absolute_difference_in_changes_between_members_as_percent_of_their_mean_size": 205.9}}}, {"quantity": "the barrier to uniform reversal with the lattice held, in meV per cell", "methods_and_checks": ["Plane-wave PAW DFT in VASP, for free-standing layers with static nuclei, each in its method's own structure. Any values in HSE06 or the RPA are instead single points on the r²SCAN+rVV10 structures. Each layer's type of structure is assumed, and it may never have been made in that form. The layer has metal–oxygen chains along x, which halogens bridge along y, in a rectangular cell of 8 atoms. Its polar shift is the metals' along x, from midway between their oxygens. The pairing is the difference between the long and short metal–metal distances along y. The barrier is the top of the path over the polar form, with that form's lattice held. Polarisations, energies and gaps weren't checked against measurements. r²SCAN+rVV10's polar displacements are 21% off those measured in bulk crystals."], "members": [{"member": "NbOClBr (Cl and Br on alternate bridges, with the metals paired across Cl)", "r²SCAN+rVV10": 18.31, "r²SCAN": 27.95, "PBEsol": 14.64, "LDA": 0.51, "HSE06": 38.61}, {"member": "NbOClI (Cl and I on alternate bridges, with the metals paired across Cl)", "r²SCAN+rVV10": 11.79, "r²SCAN": 22.0, "PBEsol": 3.13, "HSE06": 30.87}, {"member": "NbOFCl (Cl and F on alternate bridges, with the metals paired across Cl)", "note": "In LDA it's unstable, and is left out. In r²SCAN+rVV10, r²SCAN, PBEsol and LDA another form lies lower. In r²SCAN+rVV10, r²SCAN and PBEsol its path has a deeper well, and so a climb that is greater than the barrier.", "r²SCAN+rVV10": 10.35, "r²SCAN": 16.6, "PBEsol": 9.94, "HSE06": 24.79}], "agreement": {"margin": 0.5, "all methods": {"on_each_member's_sign": {"agree": 3, "disagree": 0}, "on_each_pair's_order": {"agree": 2, "disagree": 1}}, "r²SCAN against r²SCAN+rVV10": {"on_each_member's_sign": {"agree": 3, "disagree": 0}, "on_each_pair's_order": {"agree": 3, "disagree": 0}, "mean_difference": 8.7, "mean_absolute_difference_as_percent_of_the_mean_size": 64.5, "mean_absolute_difference_in_changes_between_members_as_percent_of_their_mean_size": 49.7}, "PBEsol against r²SCAN+rVV10": {"on_each_member's_sign": {"agree": 3, "disagree": 0}, "on_each_pair's_order": {"agree": 2, "disagree": 1}, "mean_difference": -4.25, "mean_absolute_difference_as_percent_of_the_mean_size": 31.5, "mean_absolute_difference_in_changes_between_members_as_percent_of_their_mean_size": 103.6}, "HSE06 against r²SCAN+rVV10": {"on_each_member's_sign": {"agree": 3, "disagree": 0}, "on_each_pair's_order": {"agree": 3, "disagree": 0}, "mean_difference": 17.9, "mean_absolute_difference_as_percent_of_the_mean_size": 133.1, "mean_absolute_difference_in_changes_between_members_as_percent_of_their_mean_size": 73.6}}}, {"quantity": "the energy with no polar shift over the polar form's, on that form's lattice, in meV per cell", "methods_and_checks": ["Plane-wave PAW DFT in VASP, for free-standing layers with static nuclei, each in its method's own structure. Any values in HSE06 or the RPA are instead single points on the r²SCAN+rVV10 structures. Each layer's type of structure is assumed, and it may never have been made in that form. The layer has metal–oxygen chains along x, which halogens bridge along y, in a rectangular cell of 8 atoms. Its polar shift is the metals' along x, from midway between their oxygens. The pairing is the difference between the long and short metal–metal distances along y. The barrier is the top of the path over the polar form, with that form's lattice held. Polarisations, energies and gaps weren't checked against measurements. r²SCAN+rVV10's polar displacements are 21% off those measured in bulk crystals."], "members": [{"member": "NbOClBr (Cl and Br on alternate bridges, with the metals paired across Cl)", "r²SCAN+rVV10": 32.51, "r²SCAN": 51.46, "PBEsol": 25.43, "LDA": 0.47, "HSE06": 71.16}, {"member": "NbOClI (Cl and I on alternate bridges, with the metals paired across Cl)", "r²SCAN+rVV10": 21.56, "r²SCAN": 41.7, "PBEsol": 5.21, "LDA": 0.0, "HSE06": 57.35}, {"member": "NbOFCl (Cl and F on alternate bridges, with the metals paired across Cl)", "note": "In LDA it's unstable, and is left out. In r²SCAN+rVV10, r²SCAN, PBEsol and LDA another form lies lower. In r²SCAN+rVV10, r²SCAN and PBEsol its path has a deeper well, and so a climb that is greater than the barrier.", "r²SCAN+rVV10": 23.96, "r²SCAN": 37.59, "PBEsol": 23.09, "HSE06": 55.63}], "agreement": {"margin": 0.5, "all methods": {"on_each_member's_sign": {"agree": 1, "disagree": 0, "too_close_to_tell": 2}, "on_each_pair's_order": {"agree": 1, "disagree": 1, "too_close_to_tell": 1}}, "r²SCAN against r²SCAN+rVV10": {"on_each_member's_sign": {"agree": 3, "disagree": 0}, "on_each_pair's_order": {"agree": 2, "disagree": 1}, "mean_difference": 17.6, "mean_absolute_difference_as_percent_of_the_mean_size": 67.6, "mean_absolute_difference_in_changes_between_members_as_percent_of_their_mean_size": 59.5}, "PBEsol against r²SCAN+rVV10": {"on_each_member's_sign": {"agree": 3, "disagree": 0}, "on_each_pair's_order": {"agree": 3, "disagree": 0}, "mean_difference": -8.1, "mean_absolute_difference_as_percent_of_the_mean_size": 31.1, "mean_absolute_difference_in_changes_between_members_as_percent_of_their_mean_size": 141.4}, "HSE06 against r²SCAN+rVV10": {"on_each_member's_sign": {"agree": 3, "disagree": 0}, "on_each_pair's_order": {"agree": 2, "disagree": 1}, "mean_difference": 35.4, "mean_absolute_difference_as_percent_of_the_mean_size": 136.0, "mean_absolute_difference_in_changes_between_members_as_percent_of_their_mean_size": 63.7}, "LDA against r²SCAN+rVV10": {"on_each_member's_sign": {"agree": 0, "disagree": 0, "too_close_to_tell": 2}, "on_each_pair's_order": {"agree": 0, "disagree": 0, "too_close_to_tell": 1}, "mean_difference": -26.8, "mean_absolute_difference_as_percent_of_the_mean_size": 99.1, "mean_absolute_difference_in_changes_between_members_as_percent_of_their_mean_size": 95.7}}}, {"quantity": "the polar shift along x, in Å", "methods_and_checks": ["Plane-wave PAW DFT in VASP, for free-standing layers with static nuclei, each in its method's own structure. Any values in HSE06 or the RPA are instead single points on the r²SCAN+rVV10 structures. Each layer's type of structure is assumed, and it may never have been made in that form. The layer has metal–oxygen chains along x, which halogens bridge along y, in a rectangular cell of 8 atoms. Its polar shift is the metals' along x, from midway between their oxygens. The pairing is the difference between the long and short metal–metal distances along y. The barrier is the top of the path over the polar form, with that form's lattice held. Polarisations, energies and gaps weren't checked against measurements. r²SCAN+rVV10's polar displacements are 21% off those measured in bulk crystals."], "members": [{"member": "NbOClBr (Cl and Br on alternate bridges, with the metals paired across Cl)", "r²SCAN+rVV10": 0.115, "r²SCAN": 0.13, "PBEsol": 0.107, "LDA": 0.039}, {"member": "NbOClI (Cl and I on alternate bridges, with the metals paired across Cl)", "r²SCAN+rVV10": 0.106, "r²SCAN": 0.127, "PBEsol": 0.073, "LDA": -0.001}, {"member": "NbOFCl (Cl and F on alternate bridges, with the metals paired across Cl)", "note": "In LDA it's unstable, and is left out. In r²SCAN+rVV10, r²SCAN, PBEsol and LDA another form lies lower. In r²SCAN+rVV10, r²SCAN and PBEsol its path has a deeper well, and so a climb that is greater than the barrier.", "r²SCAN+rVV10": 0.104, "r²SCAN": 0.118, "PBEsol": 0.103}], "agreement": {"margin": 0.01, "all methods": {"on_each_member's_sign": {"agree": 2, "disagree": 0, "too_close_to_tell": 1}, "on_each_pair's_order": {"agree": 0, "disagree": 0, "too_close_to_tell": 3}}, "r²SCAN against r²SCAN+rVV10": {"on_each_member's_sign": {"agree": 3, "disagree": 0}, "on_each_pair's_order": {"agree": 1, "disagree": 0, "too_close_to_tell": 2}, "mean_difference": 0.0167, "mean_absolute_difference_as_percent_of_the_mean_size": 15.4, "mean_absolute_difference_in_changes_between_members_as_percent_of_their_mean_size": null}, "PBEsol against r²SCAN+rVV10": {"on_each_member's_sign": {"agree": 3, "disagree": 0}, "on_each_pair's_order": {"agree": 0, "disagree": 0, "too_close_to_tell": 3}, "mean_difference": -0.014, "mean_absolute_difference_as_percent_of_the_mean_size": 12.9, "mean_absolute_difference_in_changes_between_members_as_percent_of_their_mean_size": null}, "LDA against r²SCAN+rVV10": {"on_each_member's_sign": {"agree": 1, "disagree": 0, "too_close_to_tell": 1}, "on_each_pair's_order": {"agree": 0, "disagree": 0, "too_close_to_tell": 1}, "mean_difference": -0.0915, "mean_absolute_difference_as_percent_of_the_mean_size": 82.8, "mean_absolute_difference_in_changes_between_members_as_percent_of_their_mean_size": null}}}, {"quantity": "the gap, in eV", "methods_and_checks": ["Plane-wave PAW DFT in VASP, for free-standing layers with static nuclei, each in its method's own structure. Any values in HSE06 or the RPA are instead single points on the r²SCAN+rVV10 structures. Each layer's type of structure is assumed, and it may never have been made in that form. The layer has metal–oxygen chains along x, which halogens bridge along y, in a rectangular cell of 8 atoms. Its polar shift is the metals' along x, from midway between their oxygens. The pairing is the difference between the long and short metal–metal distances along y. The barrier is the top of the path over the polar form, with that form's lattice held. Polarisations, energies and gaps weren't checked against measurements. r²SCAN+rVV10's polar displacements are 21% off those measured in bulk crystals."], "members": [{"member": "NbOClBr (Cl and Br on alternate bridges, with the metals paired across Cl)", "r²SCAN+rVV10": 1.097, "r²SCAN": 1.12, "PBEsol": 0.782, "PBEsol with spin–orbit coupling": 0.779, "LDA": 0.655, "HSE06": 1.842}, {"member": "NbOClI (Cl and I on alternate bridges, with the metals paired across Cl)", "r²SCAN+rVV10": 1.026, "r²SCAN": 1.063, "PBEsol": 0.708, "PBEsol with spin–orbit coupling": 0.7, "LDA": 0.644, "HSE06": 1.687}, {"member": "NbOFCl (Cl and F on alternate bridges, with the metals paired across Cl)", "note": "In LDA it's unstable, and is left out. In r²SCAN+rVV10, r²SCAN, PBEsol and LDA another form lies lower. In r²SCAN+rVV10, r²SCAN and PBEsol its path has a deeper well, and so a climb that is greater than the barrier.", "r²SCAN+rVV10": 0.918, "r²SCAN": 0.931, "PBEsol": 0.597, "PBEsol with spin–orbit coupling": 0.595, "HSE06": 1.741}], "agreement": {"margin": 0.02, "all methods": {"on_each_member's_sign": {"agree": 3, "disagree": 0}, "on_each_pair's_order": {"agree": 1, "disagree": 1, "too_close_to_tell": 1}}, "r²SCAN against r²SCAN+rVV10": {"on_each_member's_sign": {"agree": 3, "disagree": 0}, "on_each_pair's_order": {"agree": 3, "disagree": 0}, "mean_difference": 0.0243, "mean_absolute_difference_as_percent_of_the_mean_size": 2.4, "mean_absolute_difference_in_changes_between_members_as_percent_of_their_mean_size": 13.4}, "PBEsol against r²SCAN+rVV10": {"on_each_member's_sign": {"agree": 3, "disagree": 0}, "on_each_pair's_order": {"agree": 3, "disagree": 0}, "mean_difference": -0.318, "mean_absolute_difference_as_percent_of_the_mean_size": 31.4, "mean_absolute_difference_in_changes_between_members_as_percent_of_their_mean_size": 3.4}, "PBEsol with spin–orbit coupling against r²SCAN+rVV10": {"on_each_member's_sign": {"agree": 3, "disagree": 0}, "on_each_pair's_order": {"agree": 3, "disagree": 0}, "mean_difference": -0.322, "mean_absolute_difference_as_percent_of_the_mean_size": 31.8, "mean_absolute_difference_in_changes_between_members_as_percent_of_their_mean_size": 4.5}, "HSE06 against r²SCAN+rVV10": {"on_each_member's_sign": {"agree": 3, "disagree": 0}, "on_each_pair's_order": {"agree": 2, "disagree": 1}, "mean_difference": 0.743, "mean_absolute_difference_as_percent_of_the_mean_size": 73.3, "mean_absolute_difference_in_changes_between_members_as_percent_of_their_mean_size": 90.5}, "LDA against r²SCAN+rVV10": {"on_each_member's_sign": {"agree": 2, "disagree": 0}, "on_each_pair's_order": {"agree": 0, "disagree": 0, "too_close_to_tell": 1}, "mean_difference": -0.412, "mean_absolute_difference_as_percent_of_the_mean_size": 38.8, "mean_absolute_difference_in_changes_between_members_as_percent_of_their_mean_size": 84.5}}}]}